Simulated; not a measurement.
{"formula": "Yb2FeS4", "space_group": "Fd-3m", "property": "magnetic ground state among collinear orders", "method": {"name": "r²SCAN", "program": "dft", "known_error": "On compounds of Ce, Yb and the actinides in our tests, it told rightly whether a magnet has a net moment or is an antiferromagnet in 29 of 41, and gave moments to 30 of 43 that have no magnetic order."}, "notes": ["The moments are spins alone, and a site's is that within a sphere whose radius is about 0.4 of its atom's shortest bond.", "The values with spin–orbit coupling rest on a further run, with no atom moved and the spins started along c. All the others leave it out.", "r²SCAN binds trivalent Yb too weakly, by about 0.6 eV for each Yb atom beyond its usual error, and divalent YbCl₂ by 0.4, in our tests against measurement. It also puts Yb's filled 4f levels too high, which narrows the gap of a compound of divalent Yb or closes it.", "r²SCAN can give a metal moments that are too large, or that the real one lacks, and can choose the wrong order."], "caution": "Some of these results are doubtful; see the notes after them.", "structure": {"origin_choice": 2, "cell": {"a": 10.84}, "sites": [["Yb", "16c", 0, 0, 0], ["Fe", "8b", 0.375, 0.375, 0.375], ["S", "32e", 0.2515, 0.2515, 0.2515]], "relaxed_in": "r²SCAN", "starting_structure": "a measured one from the Crystallography Open Database"}, "values": {"magnetic_order": "ferromagnetic", "kind_of_order_is_decided_in_this_method": true, "net_moment_μB_per_formula_unit": 6.0, "magnetisation_T": 0.44, "site_moments_μB": {"Yb": 0.59, "Fe": 3.68, "S": 0.13}, "spin_polarisation_at_fermi_level_percent": -100, "whole_band_gap_of_the_insulating_spin_eV": 1.4, "with_spin_orbit": {"sizes_of_spin_moments_μB": {"Yb": 0.48, "Fe": 3.67}, "net_spin_moment_μB_per_formula_unit": 5.73}, "without_it_on_the_same_k_points": {"sizes_of_spin_moments_μB": {"Yb": 0.59, "Fe": 3.68}, "net_spin_moment_μB_per_formula_unit": 6.0}, "list_of_orders": [{"order": "parallel spins", "energy_meV_per_magnetic_atom": 0}, {"order": "spins opposed in all of the Fe–Fe pairs at 4.69 Å and half of the Fe–Yb pairs at 4.49 Å", "energy_meV_per_magnetic_atom": 5.8}, {"order": "parallel spins (0.4 μB on Yb)", "energy_meV_per_magnetic_atom": 12.5}]}, "ground_state": {"method": "r²SCAN", "program": "dft", "energy_above_hull_meV_per_atom": 46}, "notes_on_the_results": {"notes": ["By their coarse meshes of k-points, the list's energies can be several meV off.", "The polarisation is averaged over about 0.1 eV, and is negative since it favours the minority spin.", "This is the lowest state found from 12 collinear starts. The list's distances and energies, per Yb or Fe atom, are from rougher runs with fewer k-points, on the structure relaxed from parallel spins. With the two compared states relaxed and with the full k-points, the best other state lies 5.6 meV per Yb or Fe atom higher. The list leaves out the state without moments, which lies at +884.", "It is a half-metal, with its gap in the majority spin.", "With an open 4f shell on Yb, the crystal may really have a gap: in our tests r²SCAN left none in NaYbS₂, to which HSE06 gave 2.2 eV.", "Spin–orbit coupling takes the ground state's density of states at the Fermi level from 1.01 to 1.45 per eV per atom. So large a change may come from a sharp peak, and is then unreliable."]}}